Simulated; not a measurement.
{"formula": "RbK2MgBr5", "space_group": "Immm", "property": "spin–orbit splittings at the band edges", "method": {"name": "r²SCAN with spin–orbit coupling", "program": "dft", "known_error": "In our tests on 11 semiconductors with no atom heavier than tellurium, r²SCAN's split-off energies were typically 5% under the measured ones (in Carrier and Wei, arXiv:cond-mat/0403409), while its gaps are usually too narrow, and its spin splittings have had only one test against measurement (Sakano et al., arXiv:1205.3005)."}, "notes": ["The bands, and so the gap, were made self-consistent with spin–orbit coupling, with no atom moved.", "The crystal has an inversion, which with time reversal keeps every level twofold, so no band's spins are split.", "Coordinates of k are in the reciprocal axes of the conventional cell.", "The remaining notes are on the crystal's structure and ground state.", "The gap of a halide in r²SCAN+rVV10 is typically 25 to 35% too narrow, by our tests."], "values": {"r²SCAN_gap_without_the_coupling_eV": 4.53, "r²SCAN_gap_with_the_coupling_eV": 4.5, "valence_top_at": "near k = (0.28, 0, 0.94)", "conduction_bottom_at": "Γ", "valence_spin_splitting_meV": 0, "valence_spin_splitting_coefficient_α_eV_Å": 0, "conduction_spin_splitting_meV": 0, "conduction_spin_splitting_coefficient_α_eV_Å": 0}, "structure": {"cell": {"a": 5.127, "b": 7.65, "c": 15.363}, "sites": [["Rb", "2a", 0, 0, 0], ["K", "4j", 0.5, 0, 0.2927], ["Mg", "2c", 0.5, 0.5, 0], ["Br", "2d", 0.5, 0, 0.5], ["Br", "8l", 0, 0.2459, 0.3744]], "relaxed_in": "r²SCAN+rVV10", "starting_structure": "a calculated one from the Alexandria database"}, "ground_state": {"method": "r²SCAN+rVV10", "program": "dft", "energy_above_hull_meV_per_atom": 26, "magnetic_order": "none"}, "notes_on_the_results": {"notes": ["Without the coupling, neither edge is a threefold level that lies clear of the other bands, so no split-off energy is given."]}, "run_times": {"this_property": ["r²SCAN single point, 2 runs (9 atoms): 6 s (45 k-points) and 8 s (135 k-points) on 4 vCPUs (Intel Xeon).", "r²SCAN single point with band energies, 2 runs (9 atoms, 45 k-points): 10 s (bands at 24 k-points) and 11 s (bands at 61 k-points) on 4 vCPUs (Intel Xeon).", "r²SCAN+SOC single point with band energies (9 atoms, 45 k-points, with a search for the band edges over many further k-points): 10 s on 16 vCPUs (Intel Xeon).", "Together these used 5.0 vCPU-minutes."]}}